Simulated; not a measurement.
{"formula": "CaScPd2Ga2", "space_group": "P-3m1", "property": "relaxed structure and formation energy", "method": {"name": "r²SCAN", "program": "dft", "known_error": "On alloys and other crystals with few anions or none in our tests, it missed measured formation enthalpies by 0.05 eV per atom and volumes by 1.5% on average. Its competing phases and elements may have used any of our builds. Put on one zero, their energies agreed within 0.13 meV per atom in nine of ten, but about one magnetic run in fifty ended in another state."}, "notes": ["A learned potential took the relaxation's first steps, and DFT finished it. No distortion of lower symmetry was looked for, except any that an order of spins or orbitals brings, so the crystal may be unstable against one.", "The hull is built from a list of measured and predicted phases of these elements, in the same method. Most of those were relaxed by a learned potential and then loosely by DFT, which in a few left the potential's cell as it was.", "In our tests the cohesive energies of 22 transition metals missed by 0.4 eV per atom on average, and a compound carries its elements' errors in proportion.", "The states at the Fermi level are averaged over about 0.1 eV.", "Our list of phases has no other structure of this formula, so none was compared."], "values": {"formation_energy_eV_per_atom": -0.818, "energy_above_hull_meV_per_atom": 14, "cohesive_energy_eV_per_atom": 4.15, "band_gap_eV": 0.0, "states_at_fermi_level_per_eV_per_atom": 0.6, "unenhanced_sommerfeld_coefficient_mJ_per_K2_per_mol_of_atoms": 1.41, "density_g_per_cm3": 6.21, "volume_Å3_per_atom": 19.49, "magnetic_order": "none", "dimensions_of_bonding": 3, "is_polar": false, "nearest_neighbours_Å": {"Pd–Ga": 2.54, "Sc–Pd": 2.89, "Ca–Ga": 3.26}, "neighbours": {"Ca": "6 Ga at 3.26 Å, 6 Pd at 3.30 Å and 2 Sc at 3.49 Å", "Sc": "6 Pd at 2.89 Å, 6 Ga at 2.92 Å and 2 Ca at 3.49 Å", "Pd": "4 Ga (3 at 2.54 and 1 at 2.84 Å), 3 Sc at 2.89 Å and 3 Ca at 3.30 Å", "Ga": "4 Pd (3 at 2.54 and 1 at 2.84 Å), 3 Sc at 2.92 Å and 3 Ca at 3.26 Å"}, "shortest_distances_of_other_pairs_Å": {"Pd–Pd": 3.76, "Ga–Ga": 3.86}, "lowest_mixture_of_other_formulas": [{"formula": "CaPdGa", "space_group": "Pnma", "share_of_atoms": 0.5, "formation_energy_eV_per_atom": -0.773, "structure_is_by_analogy": true}, {"formula": "ScPdGa", "space_group": "Pnma", "share_of_atoms": 0.5, "formation_energy_eV_per_atom": -0.892, "structure_is_from": "the Materials Project"}], "energy_above_that_mixture_meV_per_atom": 14}, "structure": {"cell": {"a": 4.397, "c": 6.985}, "sites": [["Ca", "1a", 0, 0, 0], ["Sc", "1b", 0, 0, 0.5], ["Pd", "2d", "1/3", "2/3", 0.301], ["Ga", "2d", "1/3", "2/3", 0.7077]], "relaxed_in": "r²SCAN", "before_relaxation": {"source": "a calculated one from the Alexandria database", "space_group": "P-3m1", "cell": {"a": 4.439, "c": 6.952}, "sites": [["Ca", "1a", 0, 0, 0], ["Sc", "1b", 0, 0, 0.5], ["Pd", "2d", "1/3", "2/3", 0.2973], ["Ga", "2d", "1/3", "2/3", 0.71]]}}, "notes_on_the_results": {"notes": ["The formation energy is relative to fcc Ca, hcp Sc (ferromagnetic in r²SCAN, unlike the real metal; the moments lower that metal by about 40 meV per Sc atom), fcc Pd (ferromagnetic in r²SCAN, unlike the real metal; the moments lower that metal by about 10 meV per Pd atom) and α-Ga.", "No lower state came from starting with parallel or opposed spins."]}, "run_times": {"relaxation_and_ground_state": ["The learned potential PET-MAD, first guess at the structure, which DFT may not use (6 atoms): 16 s on 4 vCPUs (AMD EPYC).", "r²SCAN single point, 9 runs: from 7 s (6 atoms, 320 k-points, light settings) to 20 s (12 atoms, 192 k-points, spin-polarised, light settings) on 4 vCPUs (AMD EPYC), summing to 99 s.", "r²SCAN single point, 2 runs (12 atoms, spin-polarised, light settings): 12 s (160 k-points) and 18 s (256 k-points) on 16 vCPUs (AMD EPYC).", "r²SCAN relaxation (6 atoms, 450 k-points, 5 steps): 18 s on 4 vCPUs (AMD EPYC).", "r²SCAN relaxation (6 atoms, 847 k-points, 4 steps): 8 s on 16 vCPUs (AMD EPYC).", "r²SCAN single point with band energies (6 atoms, 450 k-points, bands at 254 k-points): 23 s on 4 vCPUs (AMD EPYC).", "Together these used 21 vCPU-minutes."]}}